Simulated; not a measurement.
{"formula": "Ag5Cu2F12", "space_group": "C2/m", "property": "band gap", "method": {"name": "HSE06, without phonons or spin–orbit coupling", "program": "dft", "known_error": "In our tests HSE06 left no gap in two magnets that are measured to have one of about 1 eV or more."}, "notes": ["The calculation keeps the crystal's symmetry, so it could miss a gap that needs orbitals or charges to order, or atoms to pair.", "The remaining notes are on the crystal's structure and ground state.", "Without a U, r²SCAN can turn an insulating oxide or halide with moments into a metal.", "r²SCAN can give a metal moments that are too large, or that the real one lacks, and can choose the wrong order."], "caution": "The crystal's structure or ground state is in some doubt; see the notes after the results.", "values": {"band_gap_eV": 0.0}, "structure": {"cell": {"a": 12.457, "b": 6.051, "c": 7.192, "beta": 107.42}, "sites": [["Ag", "2a", 0, 0, 0], ["Ag", "4i", 0.3017, 0, 0.6803], ["Ag", "4i", 0.2996, 0, 0.1144], ["Cu", "4h", 0, 0.25, 0.5], ["F", "4i", 0.0041, 0, 0.3282], ["F", "4i", 0.4963, 0, 0.6787], ["F", "8j", 0.131, 0.2329, 0.0586], ["F", "8j", 0.1577, 0.261, 0.5911]], "relaxed_in": "r²SCAN", "starting_structure": "a calculated one from the Alexandria database"}, "ground_state": {"method": "r²SCAN", "program": "dft", "energy_above_hull_meV_per_atom": 29, "band_gap_eV": 0.0, "magnetic_order": "ferromagnetic", "kind_of_order_is_decided_in_this_method": false}, "notes_on_the_results": {"notes": ["Neither spin has a gap at the Fermi level in HSE06.", "The remaining notes are on the crystal's structure and ground state.", "The magnetic order is undecided, since the lowest states are too close to rank with confidence."]}, "run_times": {"this_property": ["HSE06 single point with band energies, 2 runs (19 atoms, 60 k-points, bands at 12 k-points, spin-polarised): 17 to 19 min each on 16 vCPUs (AMD EPYC).", "PBEsol+U single point, 2 runs (19 atoms, 12 k-points, spin-polarised): 12 s each on 4 vCPUs (AMD EPYC).", "PBEsol+U search for the lowest filling of the orbitals (19 atoms, 12 k-points, spin-polarised, light settings): 4.0 min on 4 vCPUs (AMD EPYC).", "Together these used 9.9 vCPU-hours."]}}